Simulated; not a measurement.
{"formula": "Fe2(OH)3Cl", "space_group": "P2_1/c", "property": "band gap", "method": {"name": "HSE06, without phonons or spin–orbit coupling", "program": "dft", "known_error": "In our tests on 44 magnetic insulators of 3d metals, HSE06 missed the measured gap, mostly an edge of absorption, by 0.7 eV on average, and was usually too wide."}, "notes": ["Excitations within a partly filled d shell can absorb light far below this gap.", "The remaining notes are on the crystal's structure and ground state.", "r²SCAN+U can choose the wrong magnetic order, or give one to a crystal that really has none.", "With a U, an order of the d orbitals can distort a crystal far more than it really does."], "values": {"band_gap_eV": 3.35, "gap_type": "direct", "valence_top_at": "Γ", "conduction_bottom_at": "Γ", "least_direct_gap_eV": 3.35, "sizes_of_the_largest_moments_within_atomic_spheres_μB": {"Fe": 3.44}}, "structure": {"cell": {"a": 6.996, "b": 9.334, "c": 6.311, "beta": 90.49}, "sites": [["Fe", "2a", 0, 0, 0], ["Fe", "2b", 0.5, 0, 0], ["Fe", "4e", 0.2497, 0.247, 0.3073], ["O", "4e", 0.0554, 0.2203, 0.0673], ["O", "4e", 0.2395, 0.0201, 0.8211], ["O", "4e", 0.4508, 0.215, 0.0457], ["H", "4e", 0.0508, 0.714, 0.9229], ["H", "4e", 0.2422, 0.519, 0.1795], ["H", "4e", 0.4428, 0.7197, 0.938], ["Cl", "4e", 0.2569, 0.5355, 0.8131]], "relaxed_in": "r²SCAN+U (U = 2.5 eV on Fe)", "starting_structure": "a measured one from the Crystallography Open Database"}, "ground_state": {"method": "r²SCAN+U", "program": "dft", "energy_above_hull_meV_per_atom": 0, "band_gap_eV": 2.83, "magnetic_order": "ferrimagnetic"}, "notes_on_the_results": {"notes": ["Both edges belong to the spin of the positive moments.", "The remaining notes are on the crystal's structure and ground state.", "The crystal's relaxation began in space group Pnma with 36 atoms in the primitive cell, and didn't keep that symmetry.", "Its opposed Fe moments are equal, as in an antiferromagnet, and it counts as ferrimagnetic only because no symmetry relates their sites."]}, "run_times": {"this_property": ["HSE06 single point with band energies (36 atoms, 24 k-points, bands at 6 k-points, spin-polarised): 2.5 min on 16 vCPUs (AMD EPYC)."]}}